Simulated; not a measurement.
{"formula": "Zr3O3N2", "space_group": "Cm", "property": "surface energy and band edges", "of": {"face": "(0 0 1)", "terminations": ["O, with ZrO at 0.46 Å beneath it as cut", "N, with Zr at 0.13 Å and O at 1.50 Å beneath it as cut"]}, "method": {"name": "r²SCAN on a slab", "program": "dft"}, "notes": ["The cut breaks 9.3 Zr–O (2.18 to 2.30 Å) and 4.7 Zr–N (2.14 Å) bonds per nm², for the two new faces together.", "The slab's two sides differ, so its energy and stress are their means, and any pair of numbers is in the order of the terminations.", "The slab is bare and stoichiometric. A learned potential (PET-OMat) chose its cut.", "The remaining notes are on the crystal's structure and ground state.", "The gap in r²SCAN is typically 20 to 30% too narrow, by our tests."], "caution": "Some of these results are doubtful; see the notes after them.", "values": {"mean_surface_energy_J_per_m2": null, "ionisation_energy_eV": null, "electron_affinity_eV": null}, "structure": {"cell": {"a": 10.599, "b": 4.053, "c": 10.655, "beta": 90.39}, "sites": [["Zr", "2a", 0, 0, 0], ["Zr", "2a", 0.0025, 0, 0.3707], ["Zr", "2a", 0.0473, 0, 0.6823], ["Zr", "2a", 0.665, 0, 0.1903], ["Zr", "2a", 0.7147, 0, 0.4939], ["Zr", "2a", 0.7173, 0, 0.8711], ["O", "2a", 0.5504, 0, 0.0058], ["O", "2a", 0.6104, 0, 0.6866], ["O", "2a", 0.8093, 0, 0.046], ["O", "2a", 0.8124, 0, 0.3187], ["O", "2a", 0.8975, 0, 0.8155], ["O", "2a", 0.9018, 0, 0.5503], ["N", "2a", 0.0934, 0, 0.1785], ["N", "2a", 0.1531, 0, 0.8607], ["N", "2a", 0.1578, 0, 0.516], ["N", "2a", 0.5596, 0, 0.3595]], "relaxed_in": "r²SCAN", "starting_structure": "a calculated one from the Materials Project", "slab": {"atoms": 32, "thickness_A": 21.3, "surface_cell": {"a": 4.05, "b": 5.67, "gamma": 110.9}}}, "ground_state": {"method": "r²SCAN", "program": "dft", "energy_above_hull_meV_per_atom": 3, "magnetic_order": "none"}, "notes_on_the_results": {"notes": ["As cut, the slab has an electric field inside, from a polar cut or from charge that passes between its sides, and it wasn't relaxed. Another termination of this face needn't have one. Such a field tilts a slab's levels, and makes its energy depend on its thickness. So its figures are unreliable, and none is given as a value."], "on_the_method": {"known_error": "None applies, since it gives no value."}}, "run_times": {"this_property": ["The learned potential PET-OMat, first guess at the structure, which DFT may not use (16 atoms): 10 s on 4 vCPUs (AMD EPYC).", "The learned potential PET-OMat, screening and relaxations of candidate slabs, 5 runs (at most 128 atoms): from 47 s (1 face) to 13 min (17 faces) on 16 vCPUs (AMD EPYC), summing to 21 min.", "r²SCAN relaxation in a fixed cell, 2 runs (4 k-points, cell with vacuum): 58 s (96 atoms, 7 steps) and 1.9 min (144 atoms, 6 steps) on 16 vCPUs (AMD EPYC).", "r²SCAN single point, 11 runs: from 19 s (32 atoms, 25 k-points, cell with vacuum) to 6.5 min (80 atoms, 70 k-points, cell with vacuum) on 16 vCPUs (AMD EPYC), summing to 19 min.", "r²SCAN single point, 5 runs (16 atoms): from 13 s (48 k-points) to 19 s (56 k-points) on 4 vCPUs (AMD EPYC), summing to 77 s.", "r²SCAN single point with band energies (144 atoms, 4 k-points, bands at 14 k-points, cell with vacuum): 3.0 min on 16 vCPUs (AMD EPYC).", "r²SCAN single point with band energies, 2 runs (16 atoms, bands at 1 k-point): 10 s (24 k-points) and 11 s (30 k-points) on 4 vCPUs (AMD EPYC).", "HSE06 single point with band energies (16 atoms, 24 k-points, bands at 4 k-points): 26 s on 16 vCPUs (AMD EPYC).", "HSE06 single point (96 atoms, 4 k-points, cell with vacuum): 38 min on 32 vCPUs (AMD EPYC).", "Together these used 33 vCPU-hours.", "These runs were for 5 cuts of its faces together."]}}